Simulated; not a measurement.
{"formula": "BaYCuTeSe2", "space_group": "Cmcm", "property": "band gap under pressure", "method": {"name": "r²SCAN+rVV10, from cells of slightly less and more volume with the shape and atoms relaxed, at 0 K", "program": "dft", "known_error": "In our tests of r²SCAN on nine mostly stiff crystals without moments, the gap's dE/d ln V was on average 1.0 eV from the measured one and its dE/dP 7 meV per GPa, though a soft crystal's error per GPa can be many times that."}, "notes": ["The slopes leave out spin–orbit coupling, which can change them.", "The remaining notes are on the crystal's structure and ground state.", "r²SCAN+rVV10 puts Cu's and Ag's filled d levels too high, so such a compound's gap is typically 0.6 to 1.1 eV too narrow, and can close."], "caution": "Some of these results are doubtful; see the notes after them.", "structure": {"cell": {"a": 4.211, "b": 14.361, "c": 11.127}, "sites": [["Ba", "4c", 0, 0.2317, 0.25], ["Y", "4a", 0, 0, 0], ["Cu", "4c", 0, 0.5294, 0.25], ["Te", "4c", 0, 0.9194, 0.25], ["Se", "8f", 0, 0.3729, 0.5679]], "relaxed_in": "r²SCAN+rVV10", "starting_structure": "a calculated one from the Open Quantum Materials Database"}, "values": {"gap_slope_with_pressure_meV_per_GPa": -3.9, "gap_slope_with_log_volume_eV": 0.16, "least_direct_gap_slope_with_log_volume_eV": -0.47, "hydrostatic_bulk_modulus_GPa": 41.8}, "ground_state": {"method": "r²SCAN+rVV10", "program": "dft", "energy_above_hull_meV_per_atom": 33, "band_gap_eV": 0.97, "band_gap_with_spin_orbit_eV": 0.88, "magnetic_order": "none"}, "notes_on_the_results": {"notes": ["With 2% less and more volume (steps of 0.02 in ln V), and the shape and atoms relaxed, the pressure changes by +0.88 and −0.79 GPa, which is a bulk modulus of 41.8 GPa. Each 1% of volume changes a by 0.21%, b by 0.47% and c by 0.32%.", "The r²SCAN+rVV10 gap changes by −5 meV when squeezed and by +2 meV when stretched, so dE/d ln V is 0.16 eV and dE/dP is −3.9 meV per GPa. The two sides differ, so that slope is rough.", "The least direct gap changes by +9 meV when squeezed and by −10 meV when stretched, so its dE/d ln V is −0.47 eV and its dE/dP is 11.2 meV per GPa.", "In this method a strain lowers the structure's energy, so it is mechanically unstable, and these results are for it with its symmetry kept.", "A slope of under 1 eV in the volume is within the method's error, so even its sign is unsure."]}, "run_times": {"this_property": ["r²SCAN+rVV10 relaxation in a fixed cell, 6 runs (12 atoms, 108 k-points): from 12 s (2 steps) to 22 s (5 steps) on 16 vCPUs (AMD EPYC), summing to 1.8 min.", "r²SCAN+rVV10 single point with band energies, 3 runs (12 atoms, bands at 55 k-points): from 8 s (40 k-points) to 15 s (24 k-points) on 16 vCPUs (AMD EPYC), summing to 33 s.", "Together these used 37 vCPU-minutes."]}}